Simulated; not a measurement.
{"formula": "Na3Fe(AsO4)(BO3)", "space_group": "P2_1/m", "property": "Bader charges", "method": {"name": "r²SCAN+U (U = 2.5 eV on Fe), with Bader's analysis of the density", "program": "our DFT code", "known_error": "In our tests on over 100 crystals, our DFT code's and VASP's mean charges of an element differed by 0.01 e in the median, and by about 0.3 e at most, in perchlorates, where our DFT code's match a calculation with all the electrons."}, "notes": ["Sites are numbered by element in the order of the structure's list, and are given only where an element's atoms differ by 0.05 e or more.", "A Bader charge is not an oxidation state: in a salt it's usually smaller, and in an alloy it also counts how the atoms share the space.", "Our own script averages the atoms' charges, and gives any maximum of the density on a bond between two like atoms of a non-metal or metalloid to those atoms.", "The remaining notes are on the crystal's structure and ground state.", "In our tests on oxides, the gap in r²SCAN with a U missed measured ones by 0.5 eV on average, and was about as often too wide as too narrow.", "r²SCAN+U can choose the wrong magnetic order, or give one to a crystal that really has none."], "values": {"mean_charges_e": {"Na": 0.89, "Fe": 1.96, "B": 2.39, "As": 2.83, "O": -1.41}, "charges_of_unlike_sites_e": {"O1": -1.29, "O2": -1.51, "O3": -1.29, "O4": -1.64, "O5": -1.53, "O6": -1.3}, "mean_basin_volumes_Å3": {"Na": 8.7, "Fe": 7.9, "B": 1.8, "As": 7.7, "O": 16.5}}, "structure": {"cell": {"a": 5.257, "b": 6.745, "c": 8.98, "beta": 91.07}, "sites": [["Na", "2e", 0.2427, 0.25, 0.0732], ["Na", "4f", 0.2448, 0.0022, 0.7572], ["Fe", "2e", 0.7761, 0.25, 0.6698], ["B", "2e", 0.728, 0.25, 0.9384], ["As", "2e", 0.2884, 0.25, 0.4235], ["O", "2e", 0.1331, 0.25, 0.585], ["O", "2e", 0.5277, 0.25, 0.8328], ["O", "2e", 0.6059, 0.25, 0.4646], ["O", "2e", 0.6937, 0.25, 0.0857], ["O", "2e", 0.9642, 0.25, 0.8704], ["O", "4f", 0.2149, 0.0543, 0.3139]], "relaxed_in": "r²SCAN+U (U = 2.5 eV on Fe)", "starting_structure": "a calculated one from the Materials Project"}, "ground_state": {"method": "r²SCAN+U", "program": "our DFT code", "energy_above_hull_meV_per_atom": 27, "magnetic_order": "antiferromagnetic"}, "run_times": {"this_property": ["Our DFT code, r²SCAN+U single point with Bader charges (52 atoms, 63 k-points, spin-polarised): 3.2 min on 16 vCPUs (Intel Xeon)."]}}